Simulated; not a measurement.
{"formula": "C13H11ClO4", "space_group": "P-1", "property": "orbital make-up of the electronic states", "method": {"name": "r²SCAN+rVV10, with Löwdin's projections of the states", "program": "our DFT code", "known_error": "In our tests on 61 crystals, our DFT code and VASP agreed within 0.05 eV on a centre and 1 point on a share nine times in ten, but another choice of orbitals often changes a share by 10 to 60% of itself, and typically moves a centre by 0.1 eV, or by 0.3 for an early metal's d and 0.7 for a metal's p."}, "notes": ["Our DFT code projects the states on free atoms' orbitals, made orthogonal by Löwdin's method, and our own script averages over energy, so counts and shares are approximate.", "A shell's centre is the mean energy of the middle 80% of its filled states, over all its element's atoms, and its marks are the means around their 10% and 90% points. Its count includes its share of the bonds, so a formally empty shell has one too.", "What a shell has below the lowest energy that is counted, as in the 2s bands of N, O and F, is left out, so its count can be short.", "Energies are from the valence-band top, and states are counted down to −12 eV. A shell may have gaps between its marks, so its centre is a mean and needn't be a level. Weight in a distant band can pull a mark far out, and the centre too.", "The shares of the highest filled and the lowest empty state are means over any states that are degenerate with them. Those within 0.3 eV can differ, since a flatter band nearby can outweigh that state.", "The rest of the states lies in shells that aren't named, such as most elements' outer s, or in no orbital, as between the atoms.", "The remaining notes are on the crystal's structure and ground state.", "In a crystal of molecules, the gap in r²SCAN+rVV10 was typically 35 to 45% narrower than by G₀W₀ in our tests."], "structure": {"cell": {"a": 3.948, "b": 10.6, "c": 13.647, "alpha": 96.12, "beta": 93.31, "gamma": 98.14}, "sites": [["C", "2i", 0.013, 0.1788, 0.1849], ["C", "2i", 0.0287, 0.7175, 0.9614], ["C", "2i", 0.0173, 0.7732, 0.2296], ["C", "2i", 0.0632, 0.1805, 0.0858], ["C", "2i", 0.0923, 0.7923, 0.4879], ["C", "2i", 0.0861, 0.8178, 0.5983], ["C", "2i", 0.1216, 0.8015, 0.1302], ["C", "2i", 0.13, 0.7231, 0.7616], ["C", "2i", 0.1684, 0.6188, 0.9122], ["C", "2i", 0.1882, 0.7165, 0.658], ["C", "2i", 0.2192, 0.6232, 0.8128], ["C", "2i", 0.3269, 0.6162, 0.6147], ["C", "2i", 0.4284, 0.5178, 0.6699], ["H", "2i", 0.004, 0.8714, 0.454], ["H", "2i", 0.0804, 0.2958, 0.5397], ["H", "2i", 0.065, 0.8611, 0.2802], ["H", "2i", 0.0875, 0.1, 0.2212], ["H", "2i", 0.1639, 0.1603, 0.3817], ["H", "2i", 0.1797, 0.106, 0.0459], ["H", "2i", 0.1694, 0.7036, 0.2567], ["H", "2i", 0.2509, 0.2694, 0.7732], ["H", "2i", 0.2391, 0.5401, 0.9493], ["H", "2i", 0.3477, 0.7821, 0.465], ["H", "2i", 0.3689, 0.6052, 0.5367], ["O", "2i", 0.0384, 0.2931, 0.9413], ["O", "2i", 0.3245, 0.8899, 0.1115], ["O", "2i", 0.365, 0.5254, 0.7681], ["O", "2i", 0.4312, 0.5714, 0.3623], ["Cl", "2i", 0.3685, 0.9691, 0.6413]], "relaxed_in": "r²SCAN+rVV10", "starting_structure": "a measured one from the Crystallography Open Database"}, "values": {"filled_shells": {"C 2p": {"electrons_per_atom": 2.7, "centre_eV": -5.11, "lower_mark_eV": -9.5, "upper_mark_eV": -1.3}, "H 1s": {"electrons_per_atom": 0.7, "centre_eV": -5.35, "lower_mark_eV": -9.9, "upper_mark_eV": -3.1}, "O 2p": {"electrons_per_atom": 4.5, "centre_eV": -4.13, "lower_mark_eV": -8.6, "upper_mark_eV": -1.0}, "Cl 3p": {"electrons_per_atom": 5.1, "centre_eV": -2.62, "lower_mark_eV": -5.9, "upper_mark_eV": -1.5}}, "shares_within_0.3_eV_of_the_valence_band_top_percent": {"C 2p": 74, "O 2p": 25, "the rest": 1}, "shares_within_0.3_eV_of_the_conduction_band_bottom_percent": {"C 2p": 76, "O 2p": 14, "Cl 3p": 6, "H 1s": 1, "the rest": 4}, "shares_of_the_highest_filled_state_percent": {"C 2p": 74, "O 2p": 25, "the rest": 1}, "shares_of_the_lowest_empty_state_percent": {"C 2p": 75, "O 2p": 14, "Cl 3p": 6, "H 1s": 1, "the rest": 4}}, "ground_state": {"method": "r²SCAN+rVV10", "program": "our DFT code", "energy_above_hull_meV_per_atom": 222, "magnetic_order": "none"}, "notes_on_the_results": {"notes": ["The remaining notes are on the crystal's structure and ground state.", "Its volume ends 6% smaller than in the measured structure from which it began. The calculation leaves out thermal and zero-point expansion."]}, "run_times": {"this_property": ["Our DFT code, r²SCAN+rVV10 single point with density of states (58 atoms, 63 k-points, 336-point k-mesh for the density of states): 4.2 min on 16 vCPUs (Intel Xeon)."]}}